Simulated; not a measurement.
{"formula": "LiZnPO4", "space_group": "R3", "property": "spin–orbit splittings at the band edges", "method": {"name": "r²SCAN with spin–orbit coupling", "program": "dft", "known_error": "In our tests on 11 semiconductors with no atom heavier than tellurium, r²SCAN's split-off energies were typically 5% under the measured ones (in Carrier and Wei, arXiv:cond-mat/0403409), while its gaps are usually too narrow, and its spin splittings have had only one test against measurement (Sakano et al., arXiv:1205.3005)."}, "notes": ["The bands, and so the gap, were made self-consistent with spin–orbit coupling, with no atom moved.", "The remaining notes are on the crystal's structure and ground state.", "The gap in r²SCAN is typically 20 to 30% too narrow, by our tests."], "values": {"r²SCAN_gap_without_the_coupling_eV": 4.92, "r²SCAN_gap_with_the_coupling_eV": 4.92, "valence_top_at": "Γ", "conduction_bottom_at": "Γ", "valence_spin_splitting_meV": 0, "valence_spin_splitting_coefficient_α_eV_Å": "under 0.05", "conduction_spin_splitting_meV": 0, "conduction_spin_splitting_coefficient_α_eV_Å": "under 0.05"}, "structure": {"cell": {"a": 13.653, "c": 9.088}, "sites": [["Li", "9b", 0.0131, 0.2062, 0], ["Li", "9b", 0.1412, 0.6874, 0.1639], ["Zn", "9b", 0.0194, 0.2131, 0.3324], ["Zn", "9b", 0.1393, 0.6814, 0.4968], ["P", "9b", 0.0124, 0.2103, 0.6667], ["P", "9b", 0.1365, 0.6799, 0.8316], ["O", "9b", 0.006, 0.3197, 0.6659], ["O", "9b", 0.0186, 0.6688, 0.834], ["O", "9b", 0.0716, 0.2035, 0.8069], ["O", "9b", 0.0765, 0.2061, 0.5285], ["O", "9b", 0.1066, 0.214, 0.1644], ["O", "9b", 0.2012, 0.741, 0.6908], ["O", "9b", 0.2043, 0.7445, 0.9692], ["O", "9b", 0.2183, 0.1097, 0.6646]], "relaxed_in": "r²SCAN", "starting_structure": "a measured one from the Crystallography Open Database"}, "ground_state": {"method": "r²SCAN", "program": "dft", "energy_above_hull_meV_per_atom": 0, "magnetic_order": "none"}, "notes_on_the_results": {"notes": ["Without the coupling, neither edge is a threefold level that lies clear of the other bands, so no split-off energy is given.", "Spins at the valence edge: the band's two branches lie within 1 meV of each other. Near Γ they have no splitting that is linear in k, or one with a coefficient under 0.05 eV Å. The fit gives about 0.015, which is too small to be resolved here.", "Spins at the conduction edge: the band's two branches lie within 1 meV of each other. Near Γ they have no splitting that is linear in k, or one with a coefficient under 0.05 eV Å."]}, "run_times": {"this_property": ["r²SCAN+SOC single point with band energies (42 atoms, 3×3×3 k-mesh, with a search for the band edges over many further k-points): 1.7 min on 16 vCPUs (AMD EPYC)."]}}